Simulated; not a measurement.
{"formula": "MoMn2PtN", "space_group": "P4/mmm", "property": "orbital make-up of the electronic states", "method": {"name": "r²SCAN, with Löwdin's projections of the states", "program": "our DFT code", "known_error": "In our tests on 61 crystals, our DFT code and VASP agreed within 0.05 eV on a centre and 1 point on a share nine times in ten, but another choice of orbitals often changes a share by 10 to 60% of itself, and typically moves a centre by 0.1 eV, or by 0.3 for an early metal's d and 0.7 for a metal's p."}, "notes": ["Our DFT code projects the states on free atoms' orbitals, made orthogonal by Löwdin's method, and our own script averages over energy, so counts and shares are approximate.", "A shell's centre is the mean energy of the middle 80% of its filled states, over all its element's atoms, and its marks are the means around their 10% and 90% points. Its count includes its share of the bonds, so a formally empty shell has one too.", "What a shell has below the lowest energy that is counted, as in the 2s bands of N, O and F, is left out, so its count can be short.", "Energies are from the Fermi level, and states are counted down to −12 eV. A shell may have gaps between its marks, so its centre is a mean and needn't be a level. Weight in a distant band can pull a mark far out, and the centre too.", "Densities of states are of both spins, and are converged to about 5%, except beside narrow peaks and in dips. Those at the Fermi level are averaged over about 0.1 eV, so beside a steep edge they take in its tail.", "The rest of the states lies in shells that aren't named, such as most elements' outer s, or in no orbital, as between the atoms. Most metals' empty p shells aren't projected on, so their neighbours' counts and shares take in part of that weight.", "These states are calculated without spin–orbit coupling, which would split Pt 5d.", "The remaining notes are on the crystal's structure and ground state.", "r²SCAN can give a metal moments that are too large, or that the real one lacks, and can choose the wrong order.", "r²SCAN's large moments on Mn made several metals' volumes over 5% too large in our tests."], "caution": "The crystal's structure or ground state is in some doubt; see the notes after the results.", "structure": {"cell": {"a": 3.976, "c": 4.085}, "sites": [["Mo", "1a", 0, 0, 0], ["Mn", "2e", 0, 0.5, 0.5], ["Pt", "1c", 0.5, 0.5, 0], ["N", "1b", 0, 0, 0.5]], "relaxed_in": "r²SCAN", "starting_structure": "a calculated one from the Alexandria database"}, "values": {"filled_shells": {"Mo 4d": {"electrons_per_atom": 5.1, "centre_eV": -2.95, "lower_mark_eV": -6.8, "upper_mark_eV": -0.3}, "Mn 3d": {"electrons_per_atom": 5.5, "centre_eV": -3.21, "lower_mark_eV": -5.8, "upper_mark_eV": -1.1}, "Pt 5d": {"electrons_per_atom": 9.0, "centre_eV": -3.64, "lower_mark_eV": -5.0, "upper_mark_eV": -1.6}, "N 2p": {"electrons_per_atom": 4.2, "centre_eV": -6.42, "lower_mark_eV": -8.0, "upper_mark_eV": -2.9}}, "states_at_the_fermi_level_per_eV_per_atom": 0.71, "mean_states_per_eV_per_atom_in_ranges_from_the_fermi_level": {"−1.5 to 0 eV": 0.66, "−0.3 to 0 eV": 0.75, "0 to 0.3 eV": 0.65, "0 to 1.5 eV": 0.62}, "shares_at_the_fermi_level_percent": {"Mo 4d": 46, "Mn 3d": 26, "Pt 5d": 15, "N 2p": 3, "the rest": 10}, "states_at_the_fermi_level_per_eV_per_atom_of_its_element": {"Mo 4d": 1.61, "Mn 3d": 0.46, "Pt 5d": 0.54, "N 2p": 0.11}}, "ground_state": {"method": "r²SCAN", "program": "our DFT code", "energy_above_hull_meV_per_atom": 139, "magnetic_order": "antiferromagnetic", "kind_of_order_is_decided_in_this_method": false}, "notes_on_the_results": {"notes": ["Within 1.5 eV of the Fermi level the density of states, per eV and atom and averaged over about 0.1 eV, is highest (0.86) at +0.45 eV. Within 1.5 eV of the Fermi level it is lowest (0.47) at +0.80 eV.", "The remaining notes are on the crystal's structure and ground state.", "The magnetic order is undecided, since the lowest states are too close to rank with confidence.", "Against the structure on which the magnetic orders were first compared, the lowest one's relaxation strains the crystal by up to 2.0%."]}, "run_times": {"this_property": ["Our DFT code, r²SCAN single point with density of states (5 atoms, 9×9×9 k-mesh, 4,624-point k-mesh for the density of states, spin-polarised): 34 s on 16 vCPUs (Intel Xeon)."]}}